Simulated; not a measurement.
{"formula": "AgAlO2", "space_group": "R-3m", "property": "phonon-limited carrier mobility", "of": {"carriers": "electrons"}, "method": {"name": "Iterated Boltzmann equation with all phonons and electron–phonon matrix elements in PBEsol at the structure given, dipoles and quadrupoles included, on bands that our own script fitted to HSE06's, without spin–orbit coupling", "program": "ABINIT 10.8.3, and our DFT code for HSE06's bands", "known_error": "It leaves out defects, dopants, polarons and two-phonon scattering, and in our tests ten mobilities of crystals without oxygen came out 0.7 to 3.2 times those measured, and those of KTaO₃'s and anatase's electrons, which lie in bands of d states, five and eight times."}, "notes": ["The conductivity mass is the harmonic mean over three axes.", "Values without an axis are means over directions.", "The acoustic phonons' share is that of the resistivity's mean over directions, on the coarser mesh of wavevectors.", "The remaining notes are on the crystal's structure and ground state.", "r²SCAN puts Cu's and Ag's filled d levels too high, so such a compound's gap is typically 0.8 to 1.5 eV too narrow, and can close."], "caution": "Some of these results are doubtful; see the notes after them.", "structure": {"cell": {"a": 2.88, "c": 18.39}, "sites": [["Ag", "3a", 0, 0, 0], ["Al", "3b", 0, 0, 0.5], ["O", "6c", 0, 0, 0.1148]], "relaxed_in": "r²SCAN", "starting_structure": "a calculated one from the Materials Cloud three-dimensional crystals database, as copied in the data set Massive Atomic Diversity"}, "values": {"drift_mobility_300K_cm2_per_V_s": 130, "drift_mobility_by_axis_300K_cm2_per_V_s": {"a": 82, "c": 240}, "weighted_mobility_300K_cm2_per_V_s": 70, "diffusion_coefficient_300K_cm2_per_s": 3.4, "momentum_relaxation_time_300K_fs": 41, "acoustic_branches_share_of_resistance_to_nearest_5_percent": 20, "conductivity_mass_300K_in_electron_masses": 0.54, "conductivity_mass_by_axis_300K_in_electron_masses": {"a": 1.1, "c": 0.27}, "density_of_states_mass_of_all_valleys_300K_in_electron_masses": 0.65, "effective_density_of_states_300K_1e19_per_cm3": 1.3, "modelled_seebeck_coefficient_at_1e18_per_cm3_300K_microvolt_per_K": -390, "modelled_highest_power_factor_300K_microwatt_per_cm_K2": 8.4, "electronic_permittivity": 5.1, "static_permittivity": 9.7, "highest_phonon_energy_meV": 98}, "ground_state": {"method": "r²SCAN", "program": "our DFT code", "energy_above_hull_meV_per_atom": 0, "magnetic_order": "none"}, "notes_on_the_results": {"notes": ["The electrons lie in one valley at Γ.", "The permittivities are PBEsol's, with its gap widened by 1.37 eV, as much as HSE06 widens it between PBEsol's edges. 1/ε∞ − 1/ε₀, together with the polar phonons' energy, sets how strongly those of long wavelength scatter. At shorter wavelengths the scattering keeps more of PBEsol's own screening.", "The Seebeck coefficient and the power factor are from a model with these carriers alone, in which the conductivity is a power of the energy, fitted to the Boltzmann equation's solution. The power factor is the highest within the doping that the model covers, at about 2 × 10¹⁹ per cm³. The model leaves out scattering by dopants, screening by their carriers, and phonon drag. In our tests on 19 samples of seven crystals, within the doping that it covers, it gave 0.3 to 1.4 times the measured Seebeck coefficients, and typically 0.8 times. It gave 1.2 to 6 times four measured power factors. With a third as many wavevectors the power factor is 12% higher.", "With PBEsol's own bands (conductivity mass 0.52 mₑ) and electronic permittivity (6.0), the mobility would be about 1.2 times as high. With a third as many wavevectors for the carriers, the mobility is 20% higher, so a finer mesh would probably lower it further. That is for the mean. The coarser mesh gives 97 in the basal plane and 290 along c."]}, "run_times": {"this_property": ["ABINIT, PBEsol search for band valleys with its ground state (4 atoms): 4.0 min on 32 vCPUs (AMD EPYC).", "ABINIT, PBEsol DFPT electron–phonon coupling with its ground state and iterative Boltzmann mobilities (4 atoms, 6×6×6 q-mesh, k-meshes up to 52×52×52 near the band edge): 4.0 h on 60 vCPUs (AMD EPYC)."]}}